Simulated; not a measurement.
{"formula": "BaCa3Te4", "space_group": "P6_3/mmc", "property": "Bader charges", "method": {"name": "r²SCAN+rVV10, with Bader's analysis of the density", "program": "our DFT code", "known_error": "In our tests on over 100 crystals, our DFT code's and VASP's mean charges of an element differed by 0.01 e in the median, and by about 0.3 e at most, in perchlorates, where our DFT code's match a calculation with all the electrons."}, "notes": ["Sites are numbered by element in the order of the structure's list, and are given only where an element's atoms differ by 0.05 e or more.", "A Bader charge is not an oxidation state: in a salt it's usually smaller, and in an alloy it also counts how the atoms share the space.", "Our own script averages the atoms' charges, and gives any maximum of the density on a bond between two like atoms of a non-metal or metalloid to those atoms.", "The values leave out spin–orbit coupling.", "The remaining notes are on the crystal's structure and ground state.", "The gap in r²SCAN+rVV10 is typically 20 to 30% too narrow, by our tests.", "With spin–orbit coupling a gap in r²SCAN+rVV10 is usually too narrow, so it needn't be nearer the real one than the gap without."], "values": {"mean_charges_e": {"Ba": 1.37, "Ca": 1.48, "Te": -1.45}, "charges_of_unlike_sites_e": {"Te1": -1.43, "Te2": -1.48}, "mean_basin_volumes_Å3": {"Ba": 29.6, "Ca": 15.0, "Te": 50.3}}, "structure": {"cell": {"a": 4.573, "c": 30.438}, "sites": [["Ba", "2c", "1/3", "2/3", 0.25], ["Ca", "2a", 0, 0, 0], ["Ca", "4f", "1/3", "2/3", 0.6185], ["Te", "4e", 0, 0, 0.1772], ["Te", "4f", "1/3", "2/3", 0.0593]], "relaxed_in": "r²SCAN+rVV10", "starting_structure": "a calculated one from the Alexandria database"}, "ground_state": {"method": "r²SCAN+rVV10", "program": "our DFT code", "energy_above_hull_meV_per_atom": 31, "magnetic_order": "none"}, "run_times": {"this_property": ["Our DFT code, r²SCAN+rVV10 single point with Bader charges (16 atoms, 128 k-points): 38 s on 4 vCPUs (AMD EPYC)."]}}